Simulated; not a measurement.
{"formula": "Y12Fe6Bi", "space_group": "Im-3", "property": "relaxed structure and formation energy", "method": {"name": "r²SCAN", "program": "dft", "known_error": "On magnetic metals in our tests, it missed measured formation enthalpies by 0.08 eV per atom and volumes by 2% on average. Its competing phases and elements may have used any of our builds. Put on one zero, their energies agreed within 0.13 meV per atom in nine of ten, but about one magnetic run in fifty ended in another state."}, "notes": ["A learned potential took the relaxation's first steps, and DFT finished it. No distortion of lower symmetry was looked for, except any that an order of spins or orbitals brings, so the crystal may be unstable against one.", "The values with spin–orbit coupling rest on a further run, with no atom moved and the spins started along c. All the others leave it out.", "The hull is built from a list of measured and predicted phases of these elements, in the same method. Most of those were relaxed by a learned potential and then loosely by DFT, which in a few left the potential's cell as it was.", "In our tests the cohesive energies of 22 transition metals missed by 0.4 eV per atom on average, and a compound carries its elements' errors in proportion.", "Without spin–orbit coupling, which lowers free atoms of Tl, Pb, Bi and Po, the cohesive energy is too high.", "The states at the Fermi level are averaged over about 0.1 eV.", "Our list of phases has no other structure of this formula, so none was compared.", "r²SCAN puts the magnetic metals Cr, Fe and Co too low in energy beside many of their compounds, so one that has been made can seem unstable, most of all where that element is among its competing phases. In our tests, the formation energies of CoSb, Co₂P, Zr₂Co, HfCo₂, FeGe, FeSi and Cr₃Si lay about 0.1 to 0.2 eV per atom above measured ones, but those of Pt's alloys with Cr or Fe (CrPt₃, FePt, FePt₃ and Fe₃Pt) lay about as far below.", "r²SCAN can give a metal moments that are too large, or that the real one lacks, and can choose the wrong order."], "values": {"formation_energy_eV_per_atom": -0.045, "energy_above_hull_meV_per_atom": 98, "cohesive_energy_eV_per_atom": 4.24, "band_gap_eV": 0.0, "states_at_fermi_level_per_eV_per_atom": 0.95, "unenhanced_sommerfeld_coefficient_mJ_per_K2_per_mol_of_atoms": 2.23, "density_g_per_cm3": 5.56, "volume_Å3_per_atom": 25.3, "magnetic_order": "ferromagnetic", "kind_of_order_is_decided_in_this_method": true, "net_moment_μB_per_formula_unit": 8.8, "formation_energy_with_spin_orbit_eV_per_atom": -0.04, "band_gap_with_spin_orbit_eV": 0.0, "states_at_fermi_level_with_spin_orbit_per_eV_per_atom": 0.95, "dimensions_of_bonding": 3, "is_polar": false, "nearest_neighbours_Å": {"Fe–Fe": 2.17, "Y–Fe": 2.75, "Y–Bi": 3.53}, "neighbours": {"Y": "4 Fe (1 at 2.75, 2 at 2.97 and 1 at 3.54 Å), 1 Bi at 3.53 Å and 8 Y (4 at 3.59 and 4 at 3.68 Å)", "Fe": "1 Fe at 2.17 Å and 8 Y (2 at 2.75, 4 at 2.97 and 2 at 3.54 Å)", "Bi": "12 Y at 3.53 Å [icosahedron]"}, "lowest_mixture_of_other_formulas": [{"formula": "Y6Fe13Bi", "space_group": "I4/mcm", "share_of_atoms": 0.486, "formation_energy_eV_per_atom": -0.16, "structure_is_by_analogy": true}, {"formula": "Y", "share_of_atoms": 0.439}, {"formula": "Y5Bi3", "space_group": "Pnma", "share_of_atoms": 0.076, "formation_energy_eV_per_atom": -0.866, "structure_is_from": "the Materials Project"}], "energy_above_that_mixture_meV_per_atom": 98}, "structure": {"cell": {"a": 9.87}, "sites": [["Y", "24g", 0, 0.196, 0.2996], ["Fe", "12e", 0.1098, 0, 0.5], ["Bi", "2a", 0, 0, 0]], "relaxed_in": "r²SCAN", "before_relaxation": {"source": "a calculated one from the Alexandria database", "space_group": "Im-3", "cell": {"a": 9.8}, "sites": [["Y", "24g", 0, 0.1977, 0.3016], ["Fe", "12e", 0.1076, 0, 0.5], ["Bi", "2a", 0, 0, 0]]}}, "notes_on_the_results": {"notes": ["The formation energy is relative to hcp Y (ferromagnetic in r²SCAN, unlike the real metal; the moments lower that metal by about 40 meV per Y atom), ferromagnetic bcc Fe and rhombohedral Bi."]}, "run_times": {"relaxation_and_ground_state": ["The learned potential PET-OMat, first guess at the structure, which DFT may not use (19 atoms): 10 s on 4 vCPUs (Intel Xeon).", "r²SCAN single point, 2 runs (19 atoms): 14 s (5×5×5 k-mesh, light settings) and 16 s (3×3×3 k-mesh, spin-polarised) on 4 vCPUs (AMD EPYC).", "r²SCAN single point, 14 runs (spin-polarised): from 10 s (19 atoms, 108 k-points, light settings) to 97 s (38 atoms, 96 k-points) on 16 vCPUs, summing to 7.2 min.", "r²SCAN relaxation, 2 runs (spin-polarised): 21 s (19 atoms, 5×5×5 k-mesh, 6 steps) and 1.9 min (38 atoms, 54 k-points, 5 steps) on 16 vCPUs (AMD EPYC).", "r²SCAN single point with band energies (19 atoms, 6×6×6 k-mesh, bands at 35 k-points, spin-polarised): 38 s on 16 vCPUs (AMD EPYC).", "r²SCAN single point with density of states (19 atoms, 4×4×4 k-mesh, 8×8×8 k-mesh for the density of states, spin-polarised): 17 s on 16 vCPUs (AMD EPYC).", "r²SCAN+SOC single point with density of states (19 atoms, 4×4×4 k-mesh, 8×8×8 k-mesh for the density of states): 4.3 min on 16 vCPUs (Intel Xeon).", "Together these used 4.0 vCPU-hours."]}}